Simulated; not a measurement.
{"material": "amorphous Si₅₉Al₂₅Ti₁₆ oxide", "family": "silicate glasses and oxynitrides", "design": {"base": "Si", "second": "Al", "second_percent": 25, "third": "Ti", "third_percent": 16, "fourth": null, "fourth_percent": 0, "nitrogen": 0}, "nominal_atomic_percent": {"Al": 8.7, "O": 65.22, "Si": 20.52, "Ti": 5.57}, "method": "One cell of this glass, which learned potentials quenched from the melt and DFT then relaxed. One cell's values scatter about the glass's. Springs kept the hot anions from pairing. So fast a quench leaves more disorder than a real glass has, and the composition may really crystallise or unmix. VASP then calculated the cells in r²SCAN+rVV10 at one k-point, without spin. A cell counts as relaxed if no force is over 0.15 eV/Å. A learned potential proposes how the ions follow a strain or a field, and directions in which it slides are pinned. That can leave one cell's modulus a fifth too high. The moduli are Voigt's averages, an upper bound. Neighbours are counted within 1.32 times the cation's usual distance to its three nearest anions, and their means are over the cations. The mean bond length averages each kind of bond's median. The formation energy is from the elements' crystals and molecules, whose runs had their own cutoff and k-meshes, with no correction. The electrons' responses are plain r²SCAN's. The spectrum is of independent electrons on a finer mesh, with the empty bands raised by HSE06's shift. Tauc's line is fitted where α is 30,000 to 200,000 per cm, and no gap is given where it ends well below the cells' lowest transitions. The index is at 633 nm, from ε∞ in a finite field, with that spectrum's dispersion.", "check_against_measurements": {"summary": "Against measurements on dense films and bulk glasses of oxides and oxynitrides, this method's mean error, and its root-mean-square error in a change, were: density 1% low and 5% (45 cases); Young's modulus 18% low and 21% (29 cases); index 1% high and 3% (34 cases); dielectric constant κ 3% low and 37% (76 cases); Tauc gap 13% low and 23% (31 cases, and 1 with no value). Over amorphous materials of all sorts, they were 1% high and 2% for 50 bond lengths, and 1% high and 13% for 53 coordination numbers. No formation energy or thermal conductivity was compared.", "properties": {"density": {"bar": "met", "least_change_taken_as_resolved": "12%"}, "Young's modulus": {"bar": "missed, with an error in a change of 21% (23% among films), against a bar of 11% and 64% for predicting no change", "least_change_taken_as_resolved": "26%"}, "refractive index": {"bar": "missed, with an error in a change of 4.1% among films, against a bar of 3.5% and 19% for predicting no change", "least_change_taken_as_resolved": "7%"}, "dielectric constant κ": {"bar": "missed, with an error in a change of 37% (45% among films), against a bar of 15% and 90% for predicting no change", "least_change_taken_as_resolved": "45%"}, "Tauc gap": {"bar": "missed, with an error in a change of 23%, against a bar of 9% and 39% for predicting no change", "least_change_taken_as_resolved": "26%"}, "mean bond length": {"bar": "missed, with an error in a change of 2.7% among films, against a bar of 2% and 22% for predicting no change", "least_change_taken_as_resolved": "4%"}, "mean coordination number": {"bar": "missed, with an error in a change of 13% (15% among films), against a bar of 10% and 69% for predicting no change", "least_change_taken_as_resolved": "17%"}}}, "atoms_in_the_cell": {"Al": 10, "O": 67, "Si": 21, "Ti": 5}, "density_g_per_cm3": 2.5, "youngs_modulus_gpa": 74.864, "mean_coordination": 4.139, "mean_bond_length_angstrom": 1.698, "formation_energy_ev_per_atom": -3.022, "bulk_modulus_gpa": 46.195, "shear_modulus_gpa": 30.435, "failures": [], "structure_from_the_learned_potential": {"cubic_cell_side_angstrom": 11.302, "positions_angstrom": {"Al": [[10.752, 10.005, 11.064], [3.433, 4.827, 5.135], [1.471, 7.732, 5.076], [9.594, 10.86, 8.211], [7.301, 9.016, 7.171], [5.493, 4.408, 6.886], [8.441, 2.37, 3.79], [10.871, 6.311, 7.35], [1.177, 11.251, 8.816], [4.868, 8.896, 8.697]], "O": [[8.421, 1.646, 11.293], [3.35, 8.502, 1.241], [1.926, 1.642, 2.978], [9.212, 9.387, 7.245], [11.112, 3.39, 7.133], [10.887, 2.178, 0.42], [6.812, 5.24, 7.523], [4.296, 9.025, 10.406], [1.03, 6.961, 10.778], [3.033, 4.789, 3.443], [2.991, 5.819, 9.635], [3.779, 4.954, 7.069], [3.818, 7.69, 7.827], [0.446, 7.106, 3.81], [4.731, 10.581, 8.278], [2.62, 6.479, 5.661], [9.439, 3.113, 5.003], [7.339, 1.167, 4.341], [0.778, 1.739, 8.967], [4.917, 4.174, 9.974], [10.976, 10.198, 5.432], [5.405, 4.829, 2.266], [5.252, 4.948, 5.104], [9.906, 6.142, 0.331], [3.193, 2.781, 5.289], [3.465, 1.403, 7.607], [6.997, 7.596, 6.233], [0.079, 7.832, 6.424], [2.684, 11.25, 9.763], [3.429, 0.078, 1.374], [9.602, 2.587, 9.13], [7.378, 3.699, 3.053], [9.352, 1.795, 2.473], [7.009, 2.648, 9.375], [8.26, 0.277, 9.022], [10.342, 0.828, 7.259], [5.979, 8.57, 1.183], [4.939, 6.57, 11.207], [0.982, 4.317, 10.075], [1.14, 9.919, 0.231], [9.415, 5.742, 2.851], [2.084, 9.332, 5.044], [3.296, 4.757, 0.754], [7.608, 5.268, 0.989], [7.998, 5.516, 5.169], [1.467, 6.112, 7.887], [4.065, 2.65, 2.166], [2.296, 2.174, 0.357], [10.844, 6.209, 9.155], [6.202, 2.977, 0.546], [6.794, 9.706, 3.387], [10.843, 5.346, 5.684], [5.464, 2.721, 6.678], [4.76, 1.505, 9.984], [10.07, 8.493, 10.611], [1.563, 0.727, 5.338], [1.49, 10.429, 7.366], [9.154, 6.52, 7.31], [9.371, 8.13, 4.819], [10.92, 10.665, 9.41], [4.706, 0.561, 5.24], [8.316, 7.824, 1.802], [6.551, 8.639, 8.645], [0.76, 3.236, 4.688], [6.443, 7.056, 3.358], [6.967, 10.417, 6.199], [9.955, 11.02, 0.875]], "Si": [[3.855, 4.263, 2.19], [3.999, 0.526, 8.893], [1.847, 2.063, 4.522], [10.782, 3.697, 5.566], [9.63, 1.27, 1.017], [4.046, 5.318, 10.728], [10.718, 2.145, 8.06], [2.944, 1.566, 1.719], [5.702, 2.788, 10.289], [3.035, 6.411, 7.332], [10.698, 7.056, 10.583], [8.788, 6.304, 1.457], [1.321, 5.841, 9.598], [7.726, 6.251, 6.674], [8.311, 1.734, 9.686], [10.175, 8.922, 5.975], [1.262, 10.503, 5.788], [6.914, 8.387, 2.491], [6.72, 4.068, 1.591], [4.678, 8.086, 0.405], [4.28, 1.754, 6.219]], "Ti": [[6.641, 5.413, 3.999], [2.861, 10.015, 0.266], [10.151, 6.546, 4.281], [6.375, 11.057, 4.696], [0.898, 2.649, 10.681]]}}, "structure_relaxed_by_dft": {"cubic_cell_side_angstrom": 11.297, "positions_angstrom": {"Al": [[10.742, 9.999, 11.058], [3.429, 4.825, 5.136], [1.486, 7.724, 5.064], [9.588, 10.853, 8.206], [7.303, 9.018, 7.175], [5.492, 4.402, 6.889], [8.434, 2.38, 3.792], [10.875, 6.313, 7.334], [1.181, 11.234, 8.822], [4.87, 8.897, 8.691]], "O": [[8.414, 1.656, 11.294], [3.347, 8.488, 1.235], [1.932, 1.641, 2.972], [9.208, 9.388, 7.231], [11.114, 3.384, 7.134], [10.884, 2.17, 0.419], [6.799, 5.252, 7.533], [4.297, 9.02, 10.399], [1.028, 6.959, 10.775], [3.028, 4.791, 3.444], [2.986, 5.819, 9.612], [3.782, 4.947, 7.076], [3.816, 7.695, 7.83], [0.453, 7.102, 3.8], [4.727, 10.579, 8.267], [2.622, 6.472, 5.667], [9.428, 3.113, 5.012], [7.333, 1.177, 4.352], [0.779, 1.722, 8.967], [4.907, 4.169, 9.952], [10.978, 10.198, 5.417], [5.4, 4.834, 2.262], [5.25, 4.94, 5.108], [9.908, 6.138, 0.344], [3.196, 2.783, 5.288], [3.455, 1.409, 7.609], [7.005, 7.605, 6.228], [0.078, 7.828, 6.4], [2.685, 11.238, 9.763], [3.444, 0.072, 1.373], [9.598, 2.586, 9.125], [7.368, 3.692, 3.055], [9.343, 1.79, 2.481], [7.004, 2.647, 9.363], [8.259, 0.275, 9.022], [10.332, 0.823, 7.251], [5.975, 8.573, 1.193], [4.943, 6.565, 11.189], [0.976, 4.314, 10.06], [1.136, 9.922, 0.225], [9.405, 5.729, 2.864], [2.092, 9.328, 5.036], [3.289, 4.757, 0.743], [7.601, 5.276, 1.0], [7.984, 5.505, 5.174], [1.46, 6.111, 7.879], [4.07, 2.655, 2.158], [2.302, 2.157, 0.343], [10.833, 6.212, 9.145], [6.192, 2.986, 0.541], [6.796, 9.707, 3.404], [10.851, 5.343, 5.683], [5.47, 2.713, 6.681], [4.76, 1.498, 9.981], [10.057, 8.49, 10.603], [1.577, 0.728, 5.343], [1.482, 10.418, 7.366], [9.16, 6.519, 7.291], [9.361, 8.131, 4.801], [10.913, 10.653, 9.402], [4.693, 0.557, 5.236], [8.314, 7.823, 1.82], [6.556, 8.644, 8.654], [0.756, 3.227, 4.684], [6.43, 7.052, 3.362], [6.966, 10.426, 6.213], [9.946, 11.014, 0.873]], "Si": [[3.849, 4.271, 2.185], [3.995, 0.526, 8.892], [1.852, 2.062, 4.521], [10.78, 3.694, 5.567], [9.624, 1.271, 1.021], [4.041, 5.317, 10.711], [10.718, 2.137, 8.058], [2.952, 1.562, 1.713], [5.696, 2.787, 10.28], [3.039, 6.405, 7.343], [10.687, 7.051, 10.579], [8.787, 6.303, 1.47], [1.311, 5.84, 9.587], [7.722, 6.252, 6.674], [8.304, 1.735, 9.687], [10.166, 8.925, 5.956], [1.27, 10.498, 5.783], [6.908, 8.387, 2.502], [6.713, 4.069, 1.591], [4.685, 8.081, 0.4], [4.278, 1.754, 6.22]], "Ti": [[6.632, 5.41, 4.003], [2.86, 10.005, 0.267], [10.153, 6.55, 4.284], [6.372, 11.057, 4.707], [0.901, 2.648, 10.674]]}}, "run_times": ["melt and quench on the learned potential PET-MAD-S 1.6 (with VASP's single points, to correct its pressure), 6 runs (98 to 103 atoms): 3,105 to 7,749 s each on 4 vCPUs (AMD EPYC, Intel Xeon).", "r²SCAN+rVV10 relaxation in VASP, 6 runs (98 to 103 atoms): 294 to 569 s each on 16 vCPUs (AMD EPYC, Intel Xeon).", "r²SCAN response to a field in VASP, 4 runs (98 to 103 atoms): 1,105 to 1,925 s each on 16 vCPUs (AMD EPYC, Intel Xeon).", "r²SCAN response to a field in VASP (again, by damped steps, as the Born charges had missed their sum rule), 2 runs (98 to 101 atoms): 1,566 to 2,150 s each on 16 vCPUs (AMD EPYC).", "r²SCAN+rVV10 force constants in VASP, 4 runs (98 to 103 atoms): 648 to 805 s each on 16 vCPUs (AMD EPYC).", "r²SCAN+rVV10 elastic constants in VASP, 6 runs (98 to 103 atoms): 665 to 1,311 s each on 16 vCPUs (AMD EPYC, Intel Xeon).", "HSE06 levels in VASP, 4 runs (98 to 103 atoms): 157 to 231 s each on 16 vCPUs (AMD EPYC).", "r²SCAN optical spectrum in VASP, 4 runs (98 to 103 atoms): 392 to 929 s each on 16 vCPUs (AMD EPYC, Intel Xeon)."]}